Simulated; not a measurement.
{"material": "amorphous Si₀.₈Zr₀.₂O₂ on GaN", "family": "amorphous insulators on GaN and silicon carbide", "design": {"channel": "GaN", "host": "Si", "guest": "Zr", "share": 0.2, "nitrogen": 0}, "what": "one periodic stack of amorphous Si₀.₈Zr₀.₂O₂ and GaN(0001), with two interfaces", "formula": "Ga120Zr8H18N120O89Si32", "method": "Quenched from the melt with the learned potential PET-MAD, and partly relaxed in r²SCAN with the channel's inner planes held. The barriers use this stack's line-up, HSE06 edges for the channel, and dielectric-dependent PBE0 edges for the vibrating glass. The channel is two mirrored halves, whose backs are capped with hydrogen and face each other across a gap.", "check_against_measurements": {"summary": "Barriers for holes were compared with 18 photoemission values from three groups, mostly of simple oxides on GaN. A change of insulator within one group's values was 0.63 eV off, against 1.03 eV for predicting no change, but among the metal oxides alone it was hardly better than predicting no change. Barriers for electrons failed the same check (1.6 eV off, no better than no change), and oxynitrides, the interface's own dipole and the other properties are unchecked.", "properties": {"barrier for holes": {"bar": "missed, with an error in a change of 0.63 eV, where 0.5 was allowed and predicting no change gives 1.03", "least_change_taken_as_resolved": "0.65 eV"}}, "failed": {"barrier for electrons": "an error in a change of 1.63 eV, against a bar of 0.50 and 1.60 for predicting no change"}}, "known_limit": "Against 12 measured cases on GaN and SiC, ten of this method's conduction edges were within about 0.8 eV, as often high as low. MgO's was about 3 eV too low, and that of an oxide of Al and Ti 1.5 eV too high. So a change in the barrier for electrons between insulators was no better than predicting none.", "caveats": ["By our own rule, a cell is partly crystallised if its cations' strongest Bragg peak is over half a perfect crystal's. Glassy ones have 0.15 to 0.4 of it, and some lie between.", "The hybrid's gaps of these glasses can miss those of real films by about 2 eV either way. Silica's is 9.9 eV against a measured 8.9 (Afanas'ev and Stesmans, 2000), and MgO's barriers on GaN are 2.3 eV for holes and 0.1 for electrons, against a measured 1.2 and 2.8 (Supardan and colleagues, 2019)."], "against_photoemission": "This very pair wasn't compared. In the check's SiO₂ on GaN, the barrier for holes is within 0.1 eV of the median of 2 series of measurements (whose values span 1.2 eV). This design may miss by another amount.", "quench_ps": 13.8, "partly_crystallised": false, "strongest_bragg_peak_of_the_cations": 0.219, "barriers_ev": {"electrons": 3.446, "holes": 2.381}, "r2scan_gap_at_one_k_point_ev": 2.346, "largest_force_left_ev_angstrom": 0.122, "structure_from_learned_potential": {"lattice_angstrom": [[9.567, 5.524, 0.0], [-9.567, 5.524, 0.0], [0.0, 0.0, 48.131]], "sites_fractional": [["Ga", 0.0036, 0.5053, 0.5853], ["Ga", 0.1704, 0.8352, 0.5836], ["Ga", 0.0037, 0.9984, 0.5824], ["Ga", 0.1676, 0.3347, 0.5823], ["Ga", 0.3324, 0.6671, 0.58], ["Ga", 0.3375, 0.1705, 0.5837], ["Ga", 0.499, 0.5053, 0.5803], ["Ga", 0.6685, 0.8326, 0.5814], ["Ga", 0.5033, 0.0015, 0.5829], ["Ga", 0.668, 0.3336, 0.5822], ["Ga", 0.832, 0.6685, 0.584], ["Ga", 0.8342, 0.1675, 0.5817], ["N", 0.1669, 0.6679, 0.5688], ["N", 0.3367, 0.0026, 0.5702], ["N", 0.1691, 0.1677, 0.57], ["N", 0.33, 0.5006, 0.5672], ["N", 0.5018, 0.8323, 0.5694], ["N", 0.5019, 0.3384, 0.5693], ["N", 0.6694, 0.6695, 0.5685], ["N", 0.8364, 0.9986, 0.5693], ["N", 0.6676, 0.1672, 0.5685], ["N", 0.8359, 0.5029, 0.5712], ["N", 0.0017, 0.8298, 0.5697], ["N", 0.0001, 0.3366, 0.5706], ["Ga", 0.1659, 0.6666, 0.5289], ["Ga", 0.3336, 0.0002, 0.5295], ["Ga", 0.1674, 0.167, 0.5293], ["Ga", 0.3326, 0.4999, 0.5278], ["Ga", 0.5003, 0.8333, 0.5286], ["Ga", 0.5001, 0.3336, 0.529], ["Ga", 0.6675, 0.6672, 0.5284], ["Ga", 0.8341, 0.9998, 0.5288], ["Ga", 0.6666, 0.1667, 0.5287], ["Ga", 0.8343, 0.5008, 0.5299], ["Ga", 0.0002, 0.8322, 0.5293], ["Ga", 0.0003, 0.3347, 0.5296], ["N", 0.0, 0.5, 0.5157], ["N", 0.1667, 0.8333, 0.5157], ["N", 0.0, 0.0, 0.5157], ["N", 0.1667, 0.3333, 0.5157], ["N", 0.3333, 0.6667, 0.5157], ["N", 0.3333, 0.1667, 0.5157], ["N", 0.5, 0.5, 0.5157], ["N", 0.6667, 0.8333, 0.5157], ["N", 0.5, 0.0, 0.5157], ["N", 0.6667, 0.3333, 0.5157], ["N", 0.8333, 0.6667, 0.5157], ["N", 0.8333, 0.1667, 0.5157], ["Ga", 0.0, 0.5, 0.475], ["Ga", 0.1667, 0.8333, 0.475], ["Ga", 0.0, 0.0, 0.475], ["Ga", 0.1667, 0.3333, 0.475], ["Ga", 0.3333, 0.6667, 0.475], ["Ga", 0.3333, 0.1667, 0.475], ["Ga", 0.5, 0.5, 0.475], ["Ga", 0.6667, 0.8333, 0.475], ["Ga", 0.5, 0.0, 0.475], ["Ga", 0.6667, 0.3333, 0.475], ["Ga", 0.8333, 0.6667, 0.475], ["Ga", 0.8333, 0.1667, 0.475], ["N", 0.1667, 0.6667, 0.4617], ["N", 0.3333, 1.0, 0.4617], ["N", 0.1667, 0.1667, 0.4617], ["N", 0.3333, 0.5, 0.4617], ["N", 0.5, 0.8333, 0.4617], ["N", 0.5, 0.3333, 0.4617], ["N", 0.6667, 0.6667, 0.4617], ["N", 0.8333, 1.0, 0.4617], ["N", 0.6667, 0.1667, 0.4617], ["N", 0.8333, 0.5, 0.4617], ["N", 0.0, 0.8333, 0.4617], ["N", 1.0, 0.3333, 0.4617], ["Ga", 0.1667, 0.6667, 0.4211], ["Ga", 0.3333, 1.0, 0.4211], ["Ga", 0.1667, 0.1667, 0.4211], ["Ga", 0.3333, 0.5, 0.4211], ["Ga", 0.5, 0.8333, 0.4211], ["Ga", 0.5, 0.3333, 0.4211], ["Ga", 0.6667, 0.6667, 0.4211], ["Ga", 0.8333, 1.0, 0.4211], ["Ga", 0.6667, 0.1667, 0.4211], ["Ga", 0.8333, 0.5, 0.4211], ["Ga", 0.0, 0.8333, 0.4211], ["Ga", 1.0, 0.3333, 0.4211], ["N", 0.0, 0.5, 0.4078], ["N", 0.1667, 0.8333, 0.4078], ["N", 0.0, 0.0, 0.4078], ["N", 0.1667, 0.3333, 0.4078], ["N", 0.3333, 0.6667, 0.4078], ["N", 0.3333, 0.1667, 0.4078], ["N", 0.5, 0.5, 0.4078], ["N", 0.6667, 0.8333, 0.4078], ["N", 0.5, 0.0, 0.4078], ["N", 0.6667, 0.3333, 0.4078], ["N", 0.8333, 0.6667, 0.4078], ["N", 0.8333, 0.1667, 0.4078], ["Ga", 0.0, 0.5, 0.3671], ["Ga", 0.1667, 0.8333, 0.3671], ["Ga", 0.0, 0.0, 0.3671], ["Ga", 0.1667, 0.3333, 0.3671], ["Ga", 0.3333, 0.6667, 0.3671], ["Ga", 0.3333, 0.1667, 0.3671], ["Ga", 0.5, 0.5, 0.3671], ["Ga", 0.6667, 0.8333, 0.3671], ["Ga", 0.5, 0.0, 0.3671], ["Ga", 0.6667, 0.3333, 0.3671], ["Ga", 0.8333, 0.6667, 0.3671], ["Ga", 0.8333, 0.1667, 0.3671], ["N", 0.1667, 0.6667, 0.3538], ["N", 0.3333, 1.0, 0.3538], ["N", 0.1667, 0.1667, 0.3538], ["N", 0.3333, 0.5, 0.3538], ["N", 0.5, 0.8333, 0.3538], ["N", 0.5, 0.3333, 0.3538], ["N", 0.6667, 0.6667, 0.3538], ["N", 0.8333, 1.0, 0.3538], ["N", 0.6667, 0.1667, 0.3538], ["N", 0.8333, 0.5, 0.3538], ["N", 0.0, 0.8333, 0.3538], ["N", 1.0, 0.3333, 0.3538], ["H", 0.3333, 1.0, 0.3326], ["H", 0.1667, 0.1667, 0.3326], ["H", 0.3333, 0.5, 0.3326], ["H", 0.5, 0.8333, 0.3326], ["H", 0.6667, 0.6667, 0.3326], ["H", 0.6667, 0.1667, 0.3326], ["H", 0.8333, 0.5, 0.3326], ["H", 0.0, 0.8333, 0.3326], ["H", 1.0, 0.3333, 0.3326], ["Ga", 0.9968, 0.4976, 0.0022], ["Ga", 0.1672, 0.8341, 0.9999], ["Ga", 0.9738, 0.9879, 0.9977], ["Ga", 0.1645, 0.3317, 0.0018], ["Ga", 0.3347, 0.6653, 0.0023], ["Ga", 0.3283, 0.1639, 0.0], ["Ga", 0.4978, 0.4967, 0.0009], ["Ga", 0.6832, 0.8409, 0.9991], ["Ga", 0.4983, 0.9942, 0.9997], ["Ga", 0.6632, 0.3318, 0.9998], ["Ga", 0.834, 0.6612, 0.9981], ["Ga", 0.8359, 0.1719, 0.0007], ["N", 0.1665, 0.6653, 0.0133], ["N", 0.3342, 0.9999, 0.0133], ["N", 0.1535, 0.1576, 0.0113], ["N", 0.3303, 0.4971, 0.0145], ["N", 0.5061, 0.8295, 0.0129], ["N", 0.4963, 0.33, 0.0135], ["N", 0.6684, 0.6654, 0.0118], ["N", 0.8306, 0.0087, 0.0164], ["N", 0.6639, 0.1645, 0.0122], ["N", 0.8309, 0.4972, 0.0147], ["N", 0.9974, 0.8335, 0.0114], ["N", 0.0022, 0.3356, 0.0147], ["Ga", 0.1664, 0.6665, 0.0541], ["Ga", 0.3339, 0.0003, 0.0537], ["Ga", 0.1639, 0.1644, 0.0531], ["Ga", 0.3331, 0.4995, 0.0547], ["Ga", 0.5023, 0.8336, 0.0537], ["Ga", 0.5, 0.3327, 0.0539], ["Ga", 0.6676, 0.667, 0.0531], ["Ga", 0.8335, 0.0012, 0.0552], ["Ga", 0.6666, 0.1665, 0.0533], ["Ga", 0.8325, 0.4999, 0.0543], ["Ga", 0.9993, 0.8336, 0.0529], ["Ga", 1.0, 0.3332, 0.0547], ["N", 0.0, 0.5, 0.0673], ["N", 0.1667, 0.8333, 0.0673], ["N", 0.0, 0.0, 0.0673], ["N", 0.1667, 0.3333, 0.0673], ["N", 0.3333, 0.6667, 0.0673], ["N", 0.3333, 0.1667, 0.0673], ["N", 0.5, 0.5, 0.0673], ["N", 0.6667, 0.8333, 0.0673], ["N", 0.5, 0.0, 0.0673], ["N", 0.6667, 0.3333, 0.0673], ["N", 0.8333, 0.6667, 0.0673], ["N", 0.8333, 0.1667, 0.0673], ["Ga", 0.0, 0.5, 0.1079], ["Ga", 0.1667, 0.8333, 0.1079], ["Ga", 0.0, 0.0, 0.1079], ["Ga", 0.1667, 0.3333, 0.1079], ["Ga", 0.3333, 0.6667, 0.1079], ["Ga", 0.3333, 0.1667, 0.1079], ["Ga", 0.5, 0.5, 0.1079], ["Ga", 0.6667, 0.8333, 0.1079], ["Ga", 0.5, 0.0, 0.1079], ["Ga", 0.6667, 0.3333, 0.1079], ["Ga", 0.8333, 0.6667, 0.1079], ["Ga", 0.8333, 0.1667, 0.1079], ["N", 0.1667, 0.6667, 0.1212], ["N", 0.3333, 1.0, 0.1212], ["N", 0.1667, 0.1667, 0.1212], ["N", 0.3333, 0.5, 0.1212], ["N", 0.5, 0.8333, 0.1212], ["N", 0.5, 0.3333, 0.1212], ["N", 0.6667, 0.6667, 0.1212], ["N", 0.8333, 1.0, 0.1212], ["N", 0.6667, 0.1667, 0.1212], ["N", 0.8333, 0.5, 0.1212], ["N", 0.0, 0.8333, 0.1212], ["N", 1.0, 0.3333, 0.1212], ["Ga", 0.1667, 0.6667, 0.1619], ["Ga", 0.3333, 1.0, 0.1619], ["Ga", 0.1667, 0.1667, 0.1619], ["Ga", 0.3333, 0.5, 0.1619], ["Ga", 0.5, 0.8333, 0.1619], ["Ga", 0.5, 0.3333, 0.1619], ["Ga", 0.6667, 0.6667, 0.1619], ["Ga", 0.8333, 1.0, 0.1619], ["Ga", 0.6667, 0.1667, 0.1619], ["Ga", 0.8333, 0.5, 0.1619], ["Ga", 0.0, 0.8333, 0.1619], ["Ga", 1.0, 0.3333, 0.1619], ["N", 0.0, 0.5, 0.1752], ["N", 0.1667, 0.8333, 0.1752], ["N", 0.0, 0.0, 0.1752], ["N", 0.1667, 0.3333, 0.1752], ["N", 0.3333, 0.6667, 0.1752], ["N", 0.3333, 0.1667, 0.1752], ["N", 0.5, 0.5, 0.1752], ["N", 0.6667, 0.8333, 0.1752], ["N", 0.5, 0.0, 0.1752], ["N", 0.6667, 0.3333, 0.1752], ["N", 0.8333, 0.6667, 0.1752], ["N", 0.8333, 0.1667, 0.1752], ["Ga", 0.0, 0.5, 0.2158], ["Ga", 0.1667, 0.8333, 0.2158], ["Ga", 0.0, 0.0, 0.2158], ["Ga", 0.1667, 0.3333, 0.2158], ["Ga", 0.3333, 0.6667, 0.2158], ["Ga", 0.3333, 0.1667, 0.2158], ["Ga", 0.5, 0.5, 0.2158], ["Ga", 0.6667, 0.8333, 0.2158], ["Ga", 0.5, 0.0, 0.2158], ["Ga", 0.6667, 0.3333, 0.2158], ["Ga", 0.8333, 0.6667, 0.2158], ["Ga", 0.8333, 0.1667, 0.2158], ["N", 0.1667, 0.6667, 0.2291], ["N", 0.3333, 1.0, 0.2291], ["N", 0.1667, 0.1667, 0.2291], ["N", 0.3333, 0.5, 0.2291], ["N", 0.5, 0.8333, 0.2291], ["N", 0.5, 0.3333, 0.2291], ["N", 0.6667, 0.6667, 0.2291], ["N", 0.8333, 1.0, 0.2291], ["N", 0.6667, 0.1667, 0.2291], ["N", 0.8333, 0.5, 0.2291], ["N", 0.0, 0.8333, 0.2291], ["N", 1.0, 0.3333, 0.2291], ["H", 0.3333, 1.0, 0.2503], ["H", 0.1667, 0.1667, 0.2503], ["H", 0.3333, 0.5, 0.2503], ["H", 0.5, 0.8333, 0.2503], ["H", 0.6667, 0.6667, 0.2503], ["H", 0.6667, 0.1667, 0.2503], ["H", 0.8333, 0.5, 0.2503], ["H", 0.0, 0.8333, 0.2503], ["H", 1.0, 0.3333, 0.2503], ["Si", 0.5176, 0.2671, 0.6373], ["O", 0.2211, 0.446, 0.7795], ["Zr", 0.7836, 0.96, 0.9266], ["O", 0.0331, 0.1637, 0.7588], ["O", 0.204, 0.3688, 0.6193], ["O", 0.4215, 0.3851, 0.8698], ["O", 0.6325, 0.8751, 0.7821], ["O", 0.3298, 0.7949, 0.9211], ["O", 0.0561, 0.946, 0.8825], ["O", 0.9742, 0.1222, 0.8693], ["O", 0.8419, 0.47, 0.9169], ["O", 0.6918, 0.8584, 0.625], ["Si", 0.3999, 0.0267, 0.8399], ["O", 0.8992, 0.5089, 0.8268], ["O", 0.4945, 0.0132, 0.7007], ["Si", 0.3145, 0.3726, 0.8935], ["Zr", 0.7784, 0.5968, 0.8172], ["Si", 0.0068, 0.3291, 0.9454], ["O", 0.1901, 0.2683, 0.6976], ["Si", 0.2257, 0.8511, 0.9314], ["O", 0.6978, 0.6614, 0.7197], ["O", 0.7782, 0.0512, 0.8357], ["O", 0.3756, 0.9385, 0.8104], ["O", 0.6117, 0.4494, 0.8329], ["O", 0.9181, 0.1002, 0.7084], ["Si", 0.2515, 0.1176, 0.934], ["O", 0.6072, 0.8645, 0.7264], ["Si", 0.6449, 0.9691, 0.8576], ["O", 0.4867, 0.6078, 0.7593], ["O", 0.453, 0.4803, 0.9643], ["O", 0.8455, 0.8847, 0.7449], ["O", 0.6531, 0.6941, 0.8076], ["Si", 0.9419, 0.0906, 0.8365], ["Si", 0.0359, 0.2113, 0.6856], ["O", 0.8198, 0.9045, 0.9692], ["O", 0.2051, 0.7622, 0.7773], ["Si", 0.9073, 0.3632, 0.7029], ["O", 0.5306, 0.4021, 0.653], ["O", 0.9576, 0.4484, 0.9638], ["O", 0.8429, 0.83, 0.9142], ["Si", 0.5, 0.504, 0.6715], ["O", 0.7903, 0.678, 0.621], ["O", 0.3042, 0.6449, 0.6214], ["O", 0.2067, 0.8226, 0.6205], ["Si", 0.4513, 0.3361, 0.8393], ["O", 0.2805, 0.2376, 0.912], ["O", 0.5721, 0.8174, 0.842], ["Si", 0.6139, 0.9527, 0.7542], ["O", 0.4544, 0.1898, 0.8394], ["O", 0.0695, 0.778, 0.9175], ["O", 0.2668, 0.5727, 0.729], ["Si", 0.963, 0.4674, 0.8981], ["O", 0.7426, 0.2671, 0.6943], ["Si", 0.2862, 0.7631, 0.8054], ["O", 0.0669, 0.4549, 0.9208], ["O", 0.9766, 0.202, 0.9195], ["Si", 0.029, 0.6227, 0.8439], ["O", 0.4828, 0.5614, 0.6153], ["Zr", 0.6952, 0.6999, 0.7611], ["Zr", 0.7635, 0.8484, 0.7082], ["Si", 0.1773, 0.6783, 0.6343], ["O", 0.5868, 0.8191, 0.9348], ["O", 0.2082, 0.7006, 0.6679], ["O", 0.3616, 0.5015, 0.916], ["O", 0.0378, 0.2115, 0.8157], ["Si", 0.3274, 0.3021, 0.7151], ["O", 0.4881, 0.9853, 0.7578], ["O", 0.8878, 0.1917, 0.9635], ["Si", 0.8289, 0.478, 0.9506], ["O", 0.395, 0.7072, 0.8034], ["O", 0.3162, 0.1805, 0.9632], ["O", 0.2233, 0.858, 0.7205], ["O", 0.8587, 0.6276, 0.9618], ["Si", 0.333, 0.5123, 0.6297], ["O", 0.9146, 0.3257, 0.8798], ["Si", 0.0068, 0.8819, 0.913], ["O", 0.3153, 0.3539, 0.7456], ["Zr", 0.3149, 0.011, 0.6905], ["O", 0.4905, 0.9491, 0.9631], ["O", 0.52, 0.0108, 0.8566], ["O", 0.9729, 0.5304, 0.7048], ["O", 0.8218, 0.1353, 0.6188], ["O", 0.0341, 0.5471, 0.6229], ["O", 0.9911, 0.9713, 0.8315], ["Si", 0.6845, 0.01, 0.632], ["O", 0.5101, 0.1594, 0.6627], ["Si", 0.0126, 0.2579, 0.8869], ["O", 0.9815, 0.7467, 0.8428], ["O", 0.3415, 0.3246, 0.8168], ["Si", 0.7422, 0.7552, 0.6421], ["O", 0.7861, 0.5997, 0.7775], ["O", 0.3056, 0.0152, 0.9223], ["O", 0.1486, 0.9802, 0.6684], ["Si", 0.9157, 0.1649, 0.741], ["O", 0.6834, 0.038, 0.6652], ["O", 0.3606, 0.5112, 0.6626], ["Zr", 0.1878, 0.2507, 0.7876], ["O", 0.7009, 0.9791, 0.8891], ["O", 0.0007, 0.3347, 0.68], ["Si", 0.446, 0.8144, 0.944], ["Si", 0.0287, 0.9885, 0.651], ["O", 0.5386, 0.9801, 0.6192], ["O", 0.0381, 0.5939, 0.8765], ["Si", 0.6175, 0.1231, 0.6813], ["Si", 0.339, 0.5018, 0.9489], ["O", 0.341, 0.1615, 0.7155], ["O", 0.0217, 0.1275, 0.6579], ["O", 0.8702, 0.8636, 0.6635], ["O", 0.2356, 0.9578, 0.8493], ["O", 0.7596, 0.098, 0.7526], ["Zr", 0.1746, 0.6586, 0.7086], ["O", 0.1984, 0.8227, 0.9638], ["O", 0.6558, 0.3116, 0.6197], ["O", 0.1758, 0.3617, 0.8801], ["O", 0.6843, 0.3512, 0.9621], ["O", 0.0283, 0.9702, 0.6185], ["Si", 0.3244, 0.509, 0.7537], ["Si", 0.0726, 0.9146, 0.851], ["O", 0.3554, 0.6546, 0.9611], ["O", 0.1708, 0.3815, 0.9604], ["O", 0.9455, 0.3211, 0.7324], ["O", 0.3719, 0.1841, 0.621], ["O", 0.1823, 0.6839, 0.8309], ["Zr", 0.299, 0.9609, 0.7626], ["Si", 0.5616, 0.7722, 0.8096], ["O", 0.0792, 0.011, 0.9358], ["O", 0.248, 0.0905, 0.7762], ["O", 0.6296, 0.6662, 0.6667], ["O", 0.4644, 0.4335, 0.7018]]}, "structure_after_r2scan": {"lattice_angstrom": [[9.567, 5.524, 0.0], [-9.567, 5.524, 0.0], [0.0, 0.0, 48.131]], "sites_fractional": [["Ga", 0.0035, 0.5051, 0.5853], ["Ga", 0.1709, 0.8353, 0.584], ["Ga", 0.0043, 0.9989, 0.5827], ["Ga", 0.1676, 0.3347, 0.5823], ["Ga", 0.3324, 0.6671, 0.5801], ["Ga", 0.3378, 0.171, 0.584], ["Ga", 0.4992, 0.5052, 0.5803], ["Ga", 0.6686, 0.8331, 0.5816], ["Ga", 0.5035, 0.0016, 0.583], ["Ga", 0.6679, 0.3336, 0.5825], ["Ga", 0.832, 0.6692, 0.5843], ["Ga", 0.8345, 0.1677, 0.5821], ["N", 0.1673, 0.6682, 0.5688], ["N", 0.337, 0.003, 0.5705], ["N", 0.1695, 0.1679, 0.5702], ["N", 0.3305, 0.5011, 0.5672], ["N", 0.502, 0.8325, 0.5695], ["N", 0.5023, 0.3385, 0.5694], ["N", 0.6694, 0.67, 0.5686], ["N", 0.8367, 0.9989, 0.5696], ["N", 0.6681, 0.1677, 0.5687], ["N", 0.8358, 0.5035, 0.5714], ["N", 0.0022, 0.8304, 0.5701], ["N", 0.0002, 0.3366, 0.5706], ["Ga", 0.1659, 0.6667, 0.5289], ["Ga", 0.3336, 0.0003, 0.5297], ["Ga", 0.1675, 0.167, 0.5294], ["Ga", 0.3326, 0.4999, 0.5278], ["Ga", 0.5003, 0.8334, 0.5287], ["Ga", 0.5001, 0.3336, 0.529], ["Ga", 0.6676, 0.6673, 0.5285], ["Ga", 0.8342, 1.0, 0.529], ["Ga", 0.6667, 0.1668, 0.5288], ["Ga", 0.8342, 0.5009, 0.53], ["Ga", 0.0003, 0.8323, 0.5295], ["Ga", 0.0002, 0.3347, 0.5296], ["N", 0.0, 0.5, 0.5157], ["N", 0.1667, 0.8333, 0.5157], ["N", 0.0, 0.0, 0.5157], ["N", 0.1667, 0.3333, 0.5157], ["N", 0.3333, 0.6667, 0.5157], ["N", 0.3333, 0.1667, 0.5157], ["N", 0.5, 0.5, 0.5157], ["N", 0.6667, 0.8333, 0.5157], ["N", 0.5, 0.0, 0.5157], ["N", 0.6667, 0.3333, 0.5157], ["N", 0.8333, 0.6667, 0.5157], ["N", 0.8333, 0.1667, 0.5157], ["Ga", 0.0, 0.5, 0.475], ["Ga", 0.1667, 0.8333, 0.475], ["Ga", 0.0, 0.0, 0.475], ["Ga", 0.1667, 0.3333, 0.475], ["Ga", 0.3333, 0.6667, 0.475], ["Ga", 0.3333, 0.1667, 0.475], ["Ga", 0.5, 0.5, 0.475], ["Ga", 0.6667, 0.8333, 0.475], ["Ga", 0.5, 0.0, 0.475], ["Ga", 0.6667, 0.3333, 0.475], ["Ga", 0.8333, 0.6667, 0.475], ["Ga", 0.8333, 0.1667, 0.475], ["N", 0.1667, 0.6667, 0.4617], ["N", 0.3333, 1.0, 0.4617], ["N", 0.1667, 0.1667, 0.4617], ["N", 0.3333, 0.5, 0.4617], ["N", 0.5, 0.8333, 0.4617], ["N", 0.5, 0.3333, 0.4617], ["N", 0.6667, 0.6667, 0.4617], ["N", 0.8333, 1.0, 0.4617], ["N", 0.6667, 0.1667, 0.4617], ["N", 0.8333, 0.5, 0.4617], ["N", 0.0, 0.8333, 0.4617], ["N", 1.0, 0.3333, 0.4617], ["Ga", 0.1667, 0.6667, 0.4211], ["Ga", 0.3333, 1.0, 0.4211], ["Ga", 0.1667, 0.1667, 0.4211], ["Ga", 0.3333, 0.5, 0.4211], ["Ga", 0.5, 0.8333, 0.4211], ["Ga", 0.5, 0.3333, 0.4211], ["Ga", 0.6667, 0.6667, 0.4211], ["Ga", 0.8333, 1.0, 0.4211], ["Ga", 0.6667, 0.1667, 0.4211], ["Ga", 0.8333, 0.5, 0.4211], ["Ga", 0.0, 0.8333, 0.4211], ["Ga", 1.0, 0.3333, 0.4211], ["N", 0.0, 0.5, 0.4078], ["N", 0.1667, 0.8333, 0.4078], ["N", 0.0, 0.0, 0.4078], ["N", 0.1667, 0.3333, 0.4078], ["N", 0.3333, 0.6667, 0.4078], ["N", 0.3333, 0.1667, 0.4078], ["N", 0.5, 0.5, 0.4078], ["N", 0.6667, 0.8333, 0.4078], ["N", 0.5, 0.0, 0.4078], ["N", 0.6667, 0.3333, 0.4078], ["N", 0.8333, 0.6667, 0.4078], ["N", 0.8333, 0.1667, 0.4078], ["Ga", 0.0, 0.5, 0.3671], ["Ga", 0.1667, 0.8333, 0.3671], ["Ga", 0.0, 0.0, 0.3671], ["Ga", 0.1667, 0.3333, 0.3671], ["Ga", 0.3333, 0.6667, 0.3671], ["Ga", 0.3333, 0.1667, 0.3671], ["Ga", 0.5, 0.5, 0.3671], ["Ga", 0.6667, 0.8333, 0.3671], ["Ga", 0.5, 0.0, 0.3671], ["Ga", 0.6667, 0.3333, 0.3671], ["Ga", 0.8333, 0.6667, 0.3671], ["Ga", 0.8333, 0.1667, 0.3671], ["N", 0.1667, 0.6667, 0.3538], ["N", 0.3333, 1.0, 0.3538], ["N", 0.1667, 0.1667, 0.3538], ["N", 0.3333, 0.5, 0.3538], ["N", 0.5, 0.8333, 0.3538], ["N", 0.5, 0.3333, 0.3538], ["N", 0.6667, 0.6667, 0.3538], ["N", 0.8333, 1.0, 0.3538], ["N", 0.6667, 0.1667, 0.3538], ["N", 0.8333, 0.5, 0.3538], ["N", 0.0, 0.8333, 0.3538], ["N", 1.0, 0.3333, 0.3538], ["H", 0.3333, 1.0, 0.3326], ["H", 0.1667, 0.1667, 0.3326], ["H", 0.3333, 0.5, 0.3326], ["H", 0.5, 0.8333, 0.3326], ["H", 0.6667, 0.6667, 0.3326], ["H", 0.6667, 0.1667, 0.3326], ["H", 0.8333, 0.5, 0.3326], ["H", 0.0, 0.8333, 0.3326], ["H", 1.0, 0.3333, 0.3326], ["Ga", 0.9953, 0.4965, 0.002], ["Ga", 0.1665, 0.8335, 0.9999], ["Ga", 0.9733, 0.9874, 0.998], ["Ga", 0.1632, 0.3316, 0.0018], ["Ga", 0.334, 0.6649, 0.0022], ["Ga", 0.3255, 0.1625, 0.9996], ["Ga", 0.4965, 0.4959, 0.0009], ["Ga", 0.6825, 0.8402, 0.9993], ["Ga", 0.4977, 0.9938, 0.9997], ["Ga", 0.6619, 0.3305, 0.9999], ["Ga", 0.833, 0.6603, 0.998], ["Ga", 0.8354, 0.1711, 0.0008], ["N", 0.1656, 0.6644, 0.0132], ["N", 0.3336, 0.9999, 0.0132], ["N", 0.1527, 0.1583, 0.0117], ["N", 0.3294, 0.4969, 0.0145], ["N", 0.5053, 0.8289, 0.0129], ["N", 0.4943, 0.3284, 0.0133], ["N", 0.6675, 0.6643, 0.0118], ["N", 0.8298, 0.0078, 0.0165], ["N", 0.6635, 0.1638, 0.0123], ["N", 0.8301, 0.4964, 0.0147], ["N", 0.9967, 0.8323, 0.0115], ["N", 0.0015, 0.3354, 0.0148], ["Ga", 0.1662, 0.6662, 0.054], ["Ga", 0.3339, 0.0004, 0.0536], ["Ga", 0.1637, 0.1646, 0.0532], ["Ga", 0.3328, 0.4995, 0.0547], ["Ga", 0.5021, 0.8335, 0.0537], ["Ga", 0.4995, 0.3324, 0.0537], ["Ga", 0.6674, 0.6668, 0.0531], ["Ga", 0.8334, 0.0013, 0.0553], ["Ga", 0.6665, 0.1663, 0.0533], ["Ga", 0.8325, 0.4998, 0.0543], ["Ga", 0.9992, 0.8334, 0.053], ["Ga", 0.9999, 0.3332, 0.0547], ["N", 0.0, 0.5, 0.0673], ["N", 0.1667, 0.8333, 0.0673], ["N", 0.0, 0.0, 0.0673], ["N", 0.1667, 0.3333, 0.0673], ["N", 0.3333, 0.6667, 0.0673], ["N", 0.3333, 0.1667, 0.0673], ["N", 0.5, 0.5, 0.0673], ["N", 0.6667, 0.8333, 0.0673], ["N", 0.5, 0.0, 0.0673], ["N", 0.6667, 0.3333, 0.0673], ["N", 0.8333, 0.6667, 0.0673], ["N", 0.8333, 0.1667, 0.0673], ["Ga", 0.0, 0.5, 0.1079], ["Ga", 0.1667, 0.8333, 0.1079], ["Ga", 0.0, 0.0, 0.1079], ["Ga", 0.1667, 0.3333, 0.1079], ["Ga", 0.3333, 0.6667, 0.1079], ["Ga", 0.3333, 0.1667, 0.1079], ["Ga", 0.5, 0.5, 0.1079], ["Ga", 0.6667, 0.8333, 0.1079], ["Ga", 0.5, 0.0, 0.1079], ["Ga", 0.6667, 0.3333, 0.1079], ["Ga", 0.8333, 0.6667, 0.1079], ["Ga", 0.8333, 0.1667, 0.1079], ["N", 0.1667, 0.6667, 0.1212], ["N", 0.3333, 1.0, 0.1212], ["N", 0.1667, 0.1667, 0.1212], ["N", 0.3333, 0.5, 0.1212], ["N", 0.5, 0.8333, 0.1212], ["N", 0.5, 0.3333, 0.1212], ["N", 0.6667, 0.6667, 0.1212], ["N", 0.8333, 1.0, 0.1212], ["N", 0.6667, 0.1667, 0.1212], ["N", 0.8333, 0.5, 0.1212], ["N", 0.0, 0.8333, 0.1212], ["N", 1.0, 0.3333, 0.1212], ["Ga", 0.1667, 0.6667, 0.1619], ["Ga", 0.3333, 1.0, 0.1619], ["Ga", 0.1667, 0.1667, 0.1619], ["Ga", 0.3333, 0.5, 0.1619], ["Ga", 0.5, 0.8333, 0.1619], ["Ga", 0.5, 0.3333, 0.1619], ["Ga", 0.6667, 0.6667, 0.1619], ["Ga", 0.8333, 1.0, 0.1619], ["Ga", 0.6667, 0.1667, 0.1619], ["Ga", 0.8333, 0.5, 0.1619], ["Ga", 0.0, 0.8333, 0.1619], ["Ga", 1.0, 0.3333, 0.1619], ["N", 0.0, 0.5, 0.1752], ["N", 0.1667, 0.8333, 0.1752], ["N", 0.0, 0.0, 0.1752], ["N", 0.1667, 0.3333, 0.1752], ["N", 0.3333, 0.6667, 0.1752], ["N", 0.3333, 0.1667, 0.1752], ["N", 0.5, 0.5, 0.1752], ["N", 0.6667, 0.8333, 0.1752], ["N", 0.5, 0.0, 0.1752], ["N", 0.6667, 0.3333, 0.1752], ["N", 0.8333, 0.6667, 0.1752], ["N", 0.8333, 0.1667, 0.1752], ["Ga", 0.0, 0.5, 0.2158], ["Ga", 0.1667, 0.8333, 0.2158], ["Ga", 0.0, 0.0, 0.2158], ["Ga", 0.1667, 0.3333, 0.2158], ["Ga", 0.3333, 0.6667, 0.2158], ["Ga", 0.3333, 0.1667, 0.2158], ["Ga", 0.5, 0.5, 0.2158], ["Ga", 0.6667, 0.8333, 0.2158], ["Ga", 0.5, 0.0, 0.2158], ["Ga", 0.6667, 0.3333, 0.2158], ["Ga", 0.8333, 0.6667, 0.2158], ["Ga", 0.8333, 0.1667, 0.2158], ["N", 0.1667, 0.6667, 0.2291], ["N", 0.3333, 1.0, 0.2291], ["N", 0.1667, 0.1667, 0.2291], ["N", 0.3333, 0.5, 0.2291], ["N", 0.5, 0.8333, 0.2291], ["N", 0.5, 0.3333, 0.2291], ["N", 0.6667, 0.6667, 0.2291], ["N", 0.8333, 1.0, 0.2291], ["N", 0.6667, 0.1667, 0.2291], ["N", 0.8333, 0.5, 0.2291], ["N", 0.0, 0.8333, 0.2291], ["N", 1.0, 0.3333, 0.2291], ["H", 0.3333, 1.0, 0.2503], ["H", 0.1667, 0.1667, 0.2503], ["H", 0.3333, 0.5, 0.2503], ["H", 0.5, 0.8333, 0.2503], ["H", 0.6667, 0.6667, 0.2503], ["H", 0.6667, 0.1667, 0.2503], ["H", 0.8333, 0.5, 0.2503], ["H", 0.0, 0.8333, 0.2503], ["H", 1.0, 0.3333, 0.2503], ["Si", 0.5172, 0.2683, 0.6378], ["O", 0.221, 0.4422, 0.781], ["Zr", 0.786, 0.9524, 0.927], ["O", 0.0345, 0.1657, 0.7585], ["O", 0.2026, 0.3682, 0.6193], ["O", 0.4193, 0.378, 0.8707], ["O", 0.631, 0.8789, 0.7843], ["O", 0.3297, 0.7937, 0.9211], ["O", 0.033, 0.9158, 0.8815], ["O", 0.9772, 0.118, 0.8697], ["O", 0.835, 0.4623, 0.9168], ["O", 0.6902, 0.8598, 0.6255], ["Si", 0.3965, 0.0188, 0.8415], ["O", 0.8951, 0.4984, 0.8256], ["O", 0.4927, 0.0142, 0.7015], ["Si", 0.3101, 0.3683, 0.8936], ["Zr", 0.7735, 0.5842, 0.8159], ["Si", 0.0051, 0.3274, 0.9452], ["O", 0.1862, 0.2725, 0.6995], ["Si", 0.2214, 0.845, 0.9314], ["O", 0.6916, 0.6631, 0.7194], ["O", 0.7765, 0.0515, 0.8371], ["O", 0.3727, 0.93, 0.8122], ["O", 0.6054, 0.4428, 0.8325], ["O", 0.914, 0.1021, 0.7093], ["Si", 0.2364, 0.1074, 0.9332], ["O", 0.6079, 0.8683, 0.7283], ["Si", 0.6442, 0.9643, 0.859], ["O", 0.4835, 0.6102, 0.7603], ["O", 0.4491, 0.4757, 0.9644], ["O", 0.8438, 0.8821, 0.746], ["O", 0.6596, 0.6946, 0.8075], ["Si", 0.9389, 0.0864, 0.8369], ["Si", 0.0334, 0.2132, 0.6867], ["O", 0.8212, 0.9034, 0.9695], ["O", 0.2095, 0.7539, 0.7783], ["Si", 0.9043, 0.3652, 0.7036], ["O", 0.5322, 0.4024, 0.6542], ["O", 0.954, 0.4456, 0.9637], ["O", 0.829, 0.8088, 0.9151], ["Si", 0.4987, 0.505, 0.6717], ["O", 0.7918, 0.683, 0.6212], ["O", 0.3044, 0.6444, 0.6215], ["O", 0.2051, 0.8204, 0.6209], ["Si", 0.4478, 0.3262, 0.8404], ["O", 0.2678, 0.2307, 0.9119], ["O", 0.5798, 0.8127, 0.8437], ["Si", 0.6149, 0.9558, 0.7562], ["O", 0.4579, 0.1836, 0.8418], ["O", 0.0635, 0.7655, 0.9183], ["O", 0.2617, 0.5664, 0.7299], ["Si", 0.9562, 0.461, 0.8979], ["O", 0.7397, 0.2677, 0.695], ["Si", 0.2879, 0.7554, 0.8068], ["O", 0.0626, 0.4532, 0.9205], ["O", 0.9774, 0.2016, 0.9198], ["Si", 0.0238, 0.6131, 0.8428], ["O", 0.4819, 0.5577, 0.6155], ["Zr", 0.6915, 0.6937, 0.7606], ["Zr", 0.763, 0.854, 0.7094], ["Si", 0.1764, 0.6758, 0.6345], ["O", 0.5871, 0.8171, 0.9355], ["O", 0.2061, 0.6953, 0.6682], ["O", 0.3582, 0.4973, 0.9162], ["O", 0.0327, 0.206, 0.8157], ["Si", 0.3259, 0.3043, 0.7157], ["O", 0.4893, 0.9891, 0.7593], ["O", 0.8883, 0.1908, 0.9638], ["Si", 0.8248, 0.4739, 0.9504], ["O", 0.3984, 0.7015, 0.8059], ["O", 0.295, 0.166, 0.9631], ["O", 0.2239, 0.8561, 0.7213], ["O", 0.8549, 0.6236, 0.9618], ["Si", 0.3323, 0.511, 0.6297], ["O", 0.9104, 0.3188, 0.8799], ["Si", 0.9927, 0.8615, 0.9126], ["O", 0.3178, 0.3534, 0.7467], ["Zr", 0.313, 0.011, 0.6911], ["O", 0.4899, 0.948, 0.9631], ["O", 0.5133, 0.9976, 0.8584], ["O", 0.9708, 0.533, 0.7054], ["O", 0.8205, 0.1366, 0.6193], ["O", 0.0338, 0.5449, 0.623], ["O", 0.9857, 0.9659, 0.8313], ["Si", 0.683, 0.0112, 0.6324], ["O", 0.5088, 0.1587, 0.6629], ["Si", 0.011, 0.2539, 0.8869], ["O", 0.9812, 0.7398, 0.8393], ["O", 0.3333, 0.3067, 0.8183], ["Si", 0.7415, 0.7575, 0.6424], ["O", 0.777, 0.5865, 0.7761], ["O", 0.2947, 0.0081, 0.9217], ["O", 0.1459, 0.9789, 0.669], ["Si", 0.915, 0.1688, 0.7419], ["O", 0.6812, 0.0382, 0.6657], ["O", 0.3586, 0.5103, 0.6626], ["Zr", 0.1849, 0.2441, 0.7883], ["O", 0.7033, 0.9763, 0.8903], ["O", 0.9977, 0.3361, 0.6808], ["Si", 0.446, 0.8136, 0.9441], ["Si", 0.0275, 0.9904, 0.6516], ["O", 0.5379, 0.9825, 0.6195], ["O", 0.0239, 0.5866, 0.8758], ["Si", 0.6153, 0.1235, 0.6819], ["Si", 0.337, 0.4997, 0.949], ["O", 0.3396, 0.1641, 0.715], ["O", 0.0233, 0.1303, 0.6591], ["O", 0.8684, 0.8663, 0.664], ["O", 0.2308, 0.9562, 0.8499], ["O", 0.7615, 0.1002, 0.7547], ["Zr", 0.1738, 0.6561, 0.7091], ["O", 0.1979, 0.82, 0.964], ["O", 0.6547, 0.3134, 0.62], ["O", 0.1735, 0.361, 0.8799], ["O", 0.6806, 0.3477, 0.9623], ["O", 0.0279, 0.9743, 0.6191], ["Si", 0.3217, 0.506, 0.7548], ["Si", 0.0654, 0.9043, 0.8499], ["O", 0.3553, 0.6533, 0.9611], ["O", 0.1691, 0.3818, 0.9605], ["O", 0.9425, 0.3236, 0.7332], ["O", 0.3715, 0.1884, 0.6214], ["O", 0.1803, 0.6734, 0.8318], ["Zr", 0.296, 0.9521, 0.7637], ["Si", 0.5665, 0.7709, 0.8109], ["O", 0.0641, 0.9991, 0.9336], ["O", 0.241, 0.08, 0.7769], ["O", 0.6274, 0.6666, 0.6665], ["O", 0.4609, 0.437, 0.7022]]}, "definitions": "The barrier for holes is the channel's valence edge less the insulator's, and that for electrons is the insulator's conduction edge less the channel's. By our own rule, the glass's valence edge passes over one filled level for every 20 anions, which in oxides usually puts it 0.2 to 0.7 eV under the highest, and with nitrogen can put it further. Its conduction edge passes over up to as many empty levels that are spread over fewer than ten atoms.", "run_times": ["r²SCAN and HSE06 on the channel's crystal (4 atoms): 11 s on 16 vCPUs (Intel Xeon).", "melt, quench and vibrations of the glass with PET-MAD, 6 runs (105 atoms): 2,096 to 2,919 s each on 4 vCPUs (AMD EPYC).", "r²SCAN relaxation of the glass in the DFT code, 6 runs (105 atoms): 147 to 298 s each on 16 vCPUs (AMD EPYC, Intel Xeon).", "levels of the glass in the DFT code, once with HSE06 and twice with dielectric-dependent PBE0, 6 runs (105 atoms): 172 to 448 s each on 16 vCPUs (AMD EPYC, Intel Xeon).", "melt and quench of the insulator on the channel with PET-MAD, 10 runs (297 atoms): 1,049 to 2,333 s each on 16 vCPUs (AMD EPYC, Intel Xeon).", "r²SCAN relaxation of the stack in the DFT code, 10 runs (387 atoms): 386 to 606 s each on 16 vCPUs (AMD EPYC, Intel Xeon)."]}